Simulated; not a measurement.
{"formula": "Hf2N2S", "space_group": "Immm", "property": "point defect", "of": {"defect": "Dy on Hf's site"}, "method": {"name": "r²SCAN supercell at one k-point, searched from several starting structures in PBEsol, corrected for its size, and set against HSE06's band edges, with the 4f electrons of Dy held in the core, as many as Dy³⁺ has", "program": "VASP 6.6.1, with our DFT code for the band edges and the permittivity, and pydefect 0.10.1 for the correction", "known_error": "This sort of defect wasn't checked systematically, but donors' levels deeper than 0.1 eV were 0.4 eV from measured ones on average, and anion vacancies' 0.6 eV; any level at which the 4f shell of Dy gains or loses an electron is missing, and so is any charge that needs one; formation energies were 0.5 eV off for Schottky and Frenkel pairs, nearly all in halides, and a like calculation of neutral oxygen vacancies was 0.8 eV off."}, "notes": ["Charges from +1 to −1 were calculated, in a supercell of 60 atoms whose images lie 10.7 Å apart. There, at one mean-value k-point, away from Γ, VASP relaxed nine defect structures with PBEsol, and then, with r²SCAN, the best at each charge that the defect held. A relaxation stops, often at its first step in the second functional, once it is predicted to gain under 4 meV more in the first or 8 meV in the second, and that gain is counted. One that runs out of steps may have up to 50 meV left. The size correction (after Kumagai and Oba) uses a static permittivity of 11 to 45 by axis.", "The 4f electrons of Dy are held in the core, so any band edge, level or trapping that they would bring is left out.", "The remaining notes are on the crystal's structure and ground state.", "A real form can lie above another if it is made at high pressure or temperature. DFT can also misrank two forms, as r²SCAN puts rutile above anatase, and hcp Co above bcc.", "The gap in r²SCAN is typically 20 to 30% too narrow, by our tests."], "caution": "Some of these results are doubtful; see the notes after them.", "values": {"host_band_gap_eV": 3.2, "stable_charges": [0, -1], "transition_levels": [{"charges": "0/-1", "above_valence_band_eV": 0.01, "below_conduction_band_eV": 3.19, "kind": "shallow acceptor"}], "formation_energy_with_fermi_level_at_valence_band_top_eV": {"0": 2.32, "-1": 2.34}, "formation_energy_with_fermi_level_in_mid_gap_eV": 0.74, "growth_for_these_energies": {"favours_the_defect": "most", "chemical_potentials_from_elements_at_0_K_eV": {"Dy": -3.52, "Hf": -3.02}, "in_equilibrium_with": ["N₂ gas at 1000 K and 1 bar", "solid Dy₂S₃ from the Materials Project", "solid DyHf₄N₆ from Alexandria"]}}, "structure": {"cell": {"a": 3.504, "b": 4.13, "c": 11.454}, "sites": [["Hf", "4i", 0, 0, 0.174], ["N", "4j", 0.5, 0, 0.2786], ["S", "2b", 0, 0.5, 0.5]], "relaxed_in": "r²SCAN", "starting_structure": "a calculated one from the Materials Project"}, "ground_state": {"method": "r²SCAN", "program": "our DFT code", "energy_above_hull_meV_per_atom": 44, "magnetic_order": "none"}, "notes_on_the_results": {"notes": ["Aligned by the mean electrostatic potential, HSE06's valence-band top lies 0.43 eV below r²SCAN's, and its conduction-band bottom 0.27 eV above r²SCAN's, whose gap is 2.51 eV with the supercell's settings. These values leave out spin–orbit coupling, which hardly changes the ground state's gap. Unless it is said below, a deep level stays put while those edges move, so its depth changes by that edge's shift.", "The level (0/−1) is shallow: no deeper state of its hole was found by a search that began in PBEsol, and a hydrogen-like model with a calculated band mass of 0.53 free-electron masses binds it by roughly 0.015 eV.", "At a charge of −1, it has 4 N at 2.25 to 2.30 Å and 2 S at 2.69 Å, where Hf had 4 N at 2.13 Å and 2 S at 2.65 Å.", "With the Fermi level at the valence-band top, the formation energy is 3.59 eV at a charge of +1. By these runs that charge is never stable, and in a larger cell the defect may not keep it.", "N₂ is taken as no richer than at 1000 K and 1 bar, and all else is at 0 K. With the Fermi level less than 0.87 eV below the conduction-band bottom its energy is below zero, so it would form until it had pushed the Fermi level back.", "Only the nearest neighbours are listed, so longer bonds may be left out. HSE06 often makes so wide a gap too narrow, by a few tenths of an eV or, in the widest, by over 2 eV, so levels may lie further from one edge or both than is given, and one just inside the true gap may be missed. The edges' error also passes into the formation energies of charged states, and of those with a shallow or localised carrier.", "The remaining notes are on the crystal's structure and ground state.", "The crystal lies 44 meV per atom above another structure of this formula, one built by analogy with a form of Zr₂N₂S, in space group P6_3/mmc."]}, "run_times": {"this_property": ["Our DFT code, r²SCAN single point (5 atoms, 144 k-points): 6 s on 4 vCPUs (AMD EPYC).", "Our DFT code, HSE06 single point with band energies (5 atoms, 144 k-points, bands at 3 k-points): 44 s on 16 vCPUs (AMD EPYC).", "Our DFT code, r²SCAN single point with band energies (5 atoms, 243 k-points, bands at 4 k-points): 6 s on 4 vCPUs (AMD EPYC).", "Our DFT code, r²SCAN DFPT Γ-point phonons, permittivity and Born charges with their ground state (5 atoms, 200 k-points, further k-points of its own for the field's response): 25 s on 16 vCPUs (AMD EPYC).", "pydefect, finite-size charge corrections, 10 runs: 2 to 3 s each on 4 vCPUs (AMD EPYC), summing to 21 s.", "Its runs, timed or not, include those on the perfect crystal, and any on an element, but not those behind its hull of competing phases."]}}